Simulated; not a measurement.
{"material": "amorphous HfAl₂O₅", "defect": "Bi in place of Al", "method": "These results are calculated by density functional theory, in the hybrid HSE06 unless a key names another functional. The film is modelled by 6 periodic cells, with no surface, which were chosen from 8 for a low energy and a wide gap. First the learned potential PET-MAD-S 1.6 quenched them from the melt at about 70 K/ps, with springs to keep hot anions from pairing. r²SCAN then aged each by keeping whichever of over 100 local disturbances lowered it, and r²SCAN+rVV10 relaxed it to zero stress. Plain r²SCAN then relaxed its atoms once more. Each site is a random Al atom of a cell. The film only relaxes about the defect, and isn't melted or annealed with it, so an impurity that was there during growth may be bonded otherwise. Our plane-wave PAW DFT code relaxed each charge at fixed volume and spin, first in r²SCAN (500 eV) from distorted starts and from the neighbouring charges' structures, and then in HSE06 (450 eV) from the best of those, at the k-point (¼, ¼, ¼), with Γ too for the band edges. Spin–orbit coupling and zero-point motion are left out. Charged cells have Kumagai and Oba's correction, and vertical levels that of Gake et al., both in our own code, with the film's dielectric constants from perturbation theory in r²SCAN, at Γ in one to three of its cells.", "known_error": "In our tests, mostly on vacancies, H and main-group guests in oxides and nitrides, a site's thermodynamic level in HSE06 moved by 0.05 eV in VASP at the same structures (root mean square), by 0.2 in a cell four times as large, and by 0.2 with 60% more starts, which moved a mean of six sites by 0.1. Most hardly moved, and a few by 1 eV or more. Those starts moved HSE06's vertical levels by 0.4 eV, and formation energies in both HSE06 and r²SCAN by 0.2, apart from two sites in Si₃N₄. Where we compared them, HSE06's gaps of such cells lay from about 1.5 eV under measured ones (SiO₂ and AlN) to about 1 over (Nb₂O₅), so whether a level near an edge is in a real film's gap isn't settled.", "check_against_measurements": "In HSE06, eleven vertical levels in amorphous oxides were 0.9 eV from measured absorption, photoemission and detrapping energies (root mean square), which misses our bar of 0.6, though an absorption also has the attraction that these leave out. The error in a change was 1.2 eV, against 2.1 for predicting none. HSE06's thermodynamic levels in two silicate glasses failed against redox potentials in melts: under 80% of pairs were in order, and changes were worse than predicting none. A melt compensates each charge and these cells don't, and the errors follow the defect's charge, by about 1 eV for each unit.", "definitions": "A level is the Fermi level at which two relaxed charges are equal in energy, whatever barrier lies between them. A vertical level keeps the atoms of its first charge, and has no attraction between electron and hole. Each method's edges are its own highest filled and lowest empty levels of the same cell with nothing added. They can be tail states, and they and the film's own traps can lie on the miscoordinated atoms that a fast quench leaves. U is the level at which a charge gains an electron less that at which it loses one. It is given only at sites where every carrier is on or beside the defect, and the spin on the Bi changes in both steps with no bond between anions made or broken, so its mean needn't be the difference of the mean levels. A carrier counts as spread if under about half of it lies in a sphere of 15 atoms' volume. So small a cell can't hold a shallow, hydrogen-like state. A state with no unpaired electron is spin-restricted. Each method has its own state of each charge, which is the lowest that it found, except that one with a spread carrier has to be 0.7 eV lower to count, and one with a carrier trapped elsewhere 0.5 eV. Charges that weren't tried can be lower, as the film itself can trap further carriers. A bond is any contact within 0.45 Å of the covalent radii's sum that no third atom bridges at over 80°. Formation energies have the Fermi level at the method's own valence edge, and exchange atoms with rhombohedral Bi and fcc Al. They leave out what the glass itself gained, where undoing the defect shows a gain. If the Bi held all the change, its formal valence would be the charge plus 3. An atom's spin or share is that in its Voronoi cell.", "charges_tried": ["+2", "+1", "0", "−1"], "site": "6 of 6", "place_angstrom": [2.79, 6.66, 9.93], "bonds_of_the_Al_that_was_there_in_r2scan": "O at 1.77, O at 1.81, O at 1.82, O at 1.88, O at 2.10 Å", "the_host_cells_atoms_by_number_of_bonds_in_r2scan": {"Al": {"4": 12, "5": 16}, "Hf": {"5": 1, "6": 6, "7": 6, "8": 1}, "O": {"2": 1, "3": 59, "4": 10}}, "structure_before_relaxing_made_from_the_r2scan_host": {"lattice_angstrom": [[10.791, 0.1, -0.042], [0.098, 10.955, 0.252], [-0.041, 0.252, 10.757]], "positions_angstrom": {"Al1": [6.26, 1.24, 0.0], "Al2": [2.2, 8.17, 2.0], "Al3": [8.25, 2.68, 8.55], "Al4": [1.73, 4.39, 8.65], "Al5": [5.03, 7.85, 1.93], "Al6": [6.22, 3.87, 6.17], "Al7": [8.32, 8.06, 10.44], "Al8": [5.21, 2.36, 2.54], "Al9": [5.79, 10.55, 2.61], "Al10": [7.37, 8.32, 4.0], "Al11": [9.44, 3.88, 0.47], "Al12": [7.8, 1.38, 5.52], "Al13": [8.97, 5.98, 2.09], "Al14": [10.79, 7.15, 8.44], "Al15": [3.87, 10.4, 11.01], "Al16": [1.21, 5.73, 1.28], "Al17": [8.58, 11.52, 2.58], "Al18": [5.78, 8.23, 9.68], "Al19": [8.44, 5.61, 4.8], "Al20": [10.71, 4.69, 6.47], "Al21": [3.26, 4.06, 3.18], "Al22": [4.01, 8.1, 4.74], "Al23": [6.09, 8.08, 6.47], "Al24": [4.8, 5.66, 8.22], "Al25": [1.66, 9.48, 9.8], "Al26": [0.92, 7.46, 5.62], "Al27": [5.47, 5.59, 3.84], "Hf28": [10.23, 8.89, 2.64], "Hf29": [9.37, 9.44, 5.95], "Hf30": [7.17, 10.64, 8.34], "Hf31": [10.33, 0.57, 7.71], "Hf32": [10.05, 2.88, 3.55], "Hf33": [2.32, 0.38, 2.7], "Hf34": [3.43, 1.25, 8.37], "Hf35": [2.83, 5.14, 5.9], "Hf36": [5.97, 4.76, 0.58], "Hf37": [10.67, 1.09, 0.13], "Hf38": [4.91, 0.54, 5.57], "Hf39": [1.71, 1.91, 5.59], "Hf40": [2.41, 3.09, 0.57], "Hf41": [7.77, 5.65, 8.47], "O42": [0.86, 5.72, 5.5], "O43": [2.72, 6.77, 0.94], "O44": [7.21, 1.45, 9.35], "O45": [5.57, 7.2, 4.8], "O46": [9.09, 5.53, 6.43], "O47": [10.81, 8.14, 6.98], "O48": [5.6, 0.9, 3.52], "O49": [2.68, 7.49, 5.71], "O50": [5.9, 4.79, 9.34], "O51": [7.29, 10.73, 6.12], "O52": [8.58, 4.13, 9.64], "O53": [1.34, 9.62, 2.91], "O54": [8.56, 1.6, 7.09], "O55": [5.67, 6.25, 2.12], "O56": [6.11, 2.66, 1.03], "O57": [10.48, 11.08, 5.95], "O58": [9.45, 4.78, 3.56], "O59": [13.15, 9.38, 0.61], "O60": [-0.23, 8.3, 4.61], "O61": [5.24, 0.49, 7.6], "O62": [3.12, 10.33, 9.27], "O63": [6.23, 6.52, 7.42], "O64": [3.43, 2.3, 2.33], "O65": [1.74, 5.21, 10.32], "O66": [4.63, 0.95, 10.21], "O67": [6.18, 8.89, 2.85], "O68": [10.48, 3.11, 5.49], "O69": [4.88, 9.38, 5.66], "O70": [2.99, 0.43, 4.6], "O71": [7.94, 4.74, 1.31], "O72": [0.72, 7.22, 2.28], "O73": [6.04, 8.93, 8.05], "O74": [3.65, 8.19, 3.02], "O75": [0.9, 1.64, 3.52], "O76": [6.84, 4.92, 4.86], "O77": [8.54, 1.55, 3.9], "O78": [2.66, 2.94, 9.29], "O79": [6.27, 2.23, 5.59], "O80": [9.27, 2.2, 1.54], "O81": [0.21, 5.32, 8.19], "O82": [8.55, 9.76, 3.69], "O83": [9.18, 7.19, 9.13], "O84": [7.08, 11.22, 1.61], "O85": [5.12, 3.91, 3.25], "O86": [10.29, 5.37, 1.04], "O87": [3.62, 1.88, 6.47], "O88": [7.38, 3.86, 7.48], "O89": [9.89, 10.69, 1.68], "O90": [5.02, 8.71, 0.38], "O91": [1.57, 3.71, 6.96], "O92": [3.66, 5.63, 4.08], "O93": [1.4, 7.78, 9.37], "O94": [8.26, 6.88, 3.54], "O95": [2.59, 3.49, 4.71], "O96": [9.1, 9.95, 7.92], "O97": [0.3, 10.55, 9.79], "O98": [7.71, 8.2, 5.74], "O99": [4.42, 7.06, 9.39], "O100": [9.05, 7.74, 1.29], "O101": [0.27, 3.23, 10.95], "O102": [1.8, 1.01, 0.75], "O103": [1.81, 4.34, 2.19], "O104": [6.94, 6.92, 10.24], "O105": [2.96, 5.63, 8.12], "O106": [7.37, 9.47, 10.03], "O107": [9.83, 1.94, 9.12], "O108": [1.49, 0.99, 7.46], "O109": [4.17, 10.64, 2.01], "O110": [4.07, 4.28, 0.65], "O111": [4.7, 4.6, 6.67], "Bi112": [2.79, 6.66, 9.93]}}, "gap_in_hse06_ev": 5.51, "gap_in_r2scan_ev": 4.44, "levels": [{"charges": "+2/+1", "above_valence_edge_in_hse06_ev": 1.61, "below_conduction_edge_in_hse06_ev": 3.9, "above_valence_edge_in_r2scan_ev": 0.74}, {"charges": "+1/0", "above_valence_edge_in_hse06_ev": 1.58, "below_conduction_edge_in_hse06_ev": 3.93, "above_valence_edge_in_r2scan_ev": 0.89}, {"charges": "0/−1", "above_valence_edge_in_hse06_ev": 4.31, "below_conduction_edge_in_hse06_ev": 1.2, "above_valence_edge_in_r2scan_ev": 3.4}, {"charges": "+2/0", "above_valence_edge_in_hse06_ev": 1.59, "below_conduction_edge_in_hse06_ev": 3.92, "above_valence_edge_in_r2scan_ev": 0.82}], "vertical_levels": [{"from_charge": "+2", "to_charge": "+1", "above_valence_edge_in_hse06_ev": 3.2, "below_conduction_edge_in_hse06_ev": 2.31}, {"from_charge": "+1", "to_charge": "+2", "above_valence_edge_in_hse06_ev": 0.23, "below_conduction_edge_in_hse06_ev": 5.28}, {"from_charge": "+1", "to_charge": "0", "above_valence_edge_in_hse06_ev": 2.99, "below_conduction_edge_in_hse06_ev": 2.52}, {"from_charge": "0", "to_charge": "+1", "above_valence_edge_in_hse06_ev": -0.08, "below_conduction_edge_in_hse06_ev": 5.59, "notes_on_hse06": ["Here it lies within the valence band."]}, {"from_charge": "−1", "to_charge": "0", "above_valence_edge_in_hse06_ev": 2.07, "below_conduction_edge_in_hse06_ev": 3.44}], "u_by_charge_in_hse06_ev": {"+1": -0.03, "0": 2.73}, "states_in_hse06": [{"charge": "+2", "unpaired_electrons": 0, "lowest_of_the_charges_tried_at_fermi_levels": "below 1.59 eV", "formation_energy_in_r2scan_ev": 5.02, "correction_included_in_hse06_ev": 1.04, "bonds_of_the_added_Bi": "O at 1.99, O at 1.99, O at 2.02, O at 2.14, O at 2.18, O at 2.19 Å", "unpaired_electrons_tried_in_either_method": [0], "starts": {"HSE06": 1, "r²SCAN": 13}, "largest_force_ev_per_angstrom": 0.021, "relaxed_positions_of_atoms_that_moved_over_0.15_angstrom": {"Al2": [2.14, 8.25, 2.13], "Al16": [1.07, 5.73, 1.52], "Al18": [5.92, 8.33, 9.68], "Al24": [4.94, 5.6, 8.06], "O43": [2.64, 6.71, 1.22], "O56": [5.96, 2.72, 0.9], "O65": [1.53, 5.14, 10.32], "O85": [5.13, 3.97, 3.06], "O99": [4.56, 7.21, 9.07], "O105": [3.06, 5.47, 8.16], "O110": [3.99, 4.59, 0.31], "Bi112": [3.02, 6.49, 10.09]}}, {"charge": "+1", "unpaired_electrons": 1, "carriers": "on or beside the defect", "formation_energy_in_r2scan_ev": 5.76, "correction_included_in_hse06_ev": 0.37, "bonds_of_the_added_Bi": "O at 2.07, O at 2.09, O at 2.14, O at 2.29, O at 2.36, O at 2.37 Å", "atoms_with_most_spin": [{"atom": "O99", "spin": 0.35, "from_the_added_atom_angstrom": 2.1, "bonds": "Al at 1.82, Al at 1.86, Bi at 2.14 Å"}, {"atom": "Bi112", "spin": 0.2}, {"atom": "O43", "spin": 0.16, "from_the_added_atom_angstrom": 2.1, "bonds": "Al at 1.82, Al at 1.83, Bi at 2.07 Å"}], "unpaired_electrons_tried_in_either_method": [1], "starts": {"HSE06": 1, "r²SCAN": 13}, "largest_force_ev_per_angstrom": 0.026, "relaxed_positions_of_atoms_that_moved_over_0.15_angstrom": {"Al2": [2.13, 8.2, 2.17], "Al16": [1.08, 5.7, 1.52], "Al18": [5.91, 8.32, 9.62], "Al24": [4.91, 5.64, 8.03], "O43": [2.65, 6.63, 1.4], "O59": [13.16, 9.22, 0.63], "O63": [6.37, 6.48, 7.28], "O65": [1.6, 5.14, 10.34], "O72": [0.62, 7.23, 2.41], "O73": [6.27, 8.94, 7.99], "O90": [4.94, 8.56, 0.32], "O93": [1.23, 7.82, 9.46], "O99": [4.62, 7.29, 8.85], "O105": [3.06, 5.48, 8.08], "O110": [4.01, 4.48, 0.47], "Bi112": [3.06, 6.63, 10.15]}}, {"charge": "0", "unpaired_electrons": 0, "carriers": "on or beside the defect", "lowest_of_the_charges_tried_at_fermi_levels": "above 1.59 eV and below 4.31 eV", "formation_energy_in_r2scan_ev": 6.65, "bonds_of_the_added_Bi": "O at 2.06, O at 2.15, O at 2.18, O at 2.40, O at 2.44 Å", "unpaired_electrons_tried_in_either_method": [0, 2], "starts": {"HSE06": 1, "r²SCAN": 22}, "largest_force_ev_per_angstrom": 0.021, "relaxed_positions_of_atoms_that_moved_over_0.15_angstrom": {"Al2": [2.16, 8.32, 2.14], "Al5": [4.77, 7.67, 1.89], "Al6": [6.29, 3.75, 6.06], "Al9": [5.64, 10.43, 2.59], "Al10": [7.18, 8.19, 3.98], "Al11": [9.54, 4.04, 0.4], "Al12": [7.96, 1.16, 5.54], "Al14": [10.68, 7.28, 8.39], "Al17": [8.36, 11.24, 2.73], "Al18": [5.97, 8.15, 9.77], "Al24": [4.93, 5.41, 8.2], "Al25": [1.38, 9.68, 9.93], "Hf31": [10.19, 0.66, 7.72], "Hf37": [10.59, 1.33, 0.15], "O43": [2.98, 6.87, 1.24], "O50": [6.06, 4.52, 9.26], "O51": [7.21, 10.6, 6.18], "O54": [8.3, 1.44, 7.27], "O57": [9.88, 11.24, 5.88], "O62": [2.9, 10.4, 9.31], "O65": [1.86, 5.42, 10.36], "O67": [6.06, 8.77, 2.75], "O74": [3.6, 8.32, 3.14], "O77": [8.4, 1.53, 3.78], "O79": [6.36, 2.09, 5.55], "O80": [9.52, 2.54, 1.51], "O81": [0.33, 5.48, 8.17], "O82": [8.4, 9.67, 3.68], "O83": [9.05, 7.22, 8.92], "O84": [6.95, 11.13, 1.63], "O85": [5.11, 3.82, 3.4], "O88": [7.5, 3.83, 7.34], "O89": [9.79, 10.84, 1.78], "O90": [4.89, 8.61, 0.29], "O93": [0.67, 8.13, 9.65], "O97": [0.13, 10.83, 9.89], "O99": [4.89, 6.62, 9.68], "O101": [0.38, 3.42, 10.66], "O102": [1.69, 1.14, 0.82], "O104": [7.13, 6.84, 10.29], "O105": [3.12, 5.62, 8.04], "O107": [9.77, 2.08, 9.06], "O108": [1.35, 0.98, 7.36], "O111": [4.77, 4.47, 6.6], "Bi112": [2.92, 7.21, 9.82]}}, {"charge": "−1", "unpaired_electrons": 1, "carriers": "on or beside the defect", "lowest_of_the_charges_tried_at_fermi_levels": "above 4.31 eV", "formation_energy_in_r2scan_ev": 10.05, "correction_included_in_hse06_ev": -0.21, "bonds_of_the_added_Bi": "O at 2.10, O at 2.30, O at 2.48 Å", "atoms_with_most_spin": [{"atom": "Bi112", "spin": 0.46}], "other_minima": [{"uncorrected_energy_over_this_in_hse06_ev": 0.14, "unpaired_electrons": 1}], "unpaired_electrons_tried_in_either_method": [1], "starts": {"HSE06": 2, "r²SCAN": 31}, "largest_force_ev_per_angstrom": 0.033, "relaxed_positions_of_atoms_that_moved_over_0.15_angstrom": {"Al2": [2.15, 8.28, 2.14], "Al4": [1.87, 4.6, 8.66], "Al5": [4.61, 7.57, 1.79], "Al9": [5.69, 10.4, 2.6], "Al10": [7.25, 8.21, 3.95], "Al11": [9.57, 4.0, 0.42], "Al12": [8.01, 1.19, 5.54], "Al16": [1.42, 5.86, 1.09], "Al17": [8.39, 11.27, 2.73], "Al21": [3.36, 4.14, 2.96], "Al25": [1.47, 9.53, 10.0], "Hf29": [9.26, 9.35, 6.03], "Hf35": [2.89, 5.11, 5.75], "Hf37": [10.61, 1.24, 0.16], "O43": [2.97, 6.89, 1.33], "O49": [2.61, 7.57, 5.57], "O54": [8.39, 1.49, 7.25], "O57": [9.96, 11.2, 5.91], "O59": [13.1, 9.48, 0.72], "O65": [1.94, 5.23, 10.33], "O67": [6.08, 8.76, 2.81], "O74": [3.62, 8.43, 3.1], "O78": [2.81, 3.03, 9.24], "O79": [6.42, 2.12, 5.59], "O80": [9.48, 2.48, 1.53], "O85": [5.18, 3.8, 3.42], "O86": [10.39, 5.49, 0.94], "O89": [9.8, 10.81, 1.77], "O93": [0.93, 7.94, 9.66], "O95": [2.66, 3.52, 4.57], "O97": [0.25, 10.73, 9.86], "O99": [4.54, 7.11, 9.25], "O101": [0.32, 3.32, 10.71], "O102": [1.71, 1.12, 0.81], "O105": [3.03, 5.79, 7.81], "O110": [4.13, 4.29, 1.07], "Bi112": [3.22, 8.07, 7.92]}}]}